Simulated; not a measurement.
{"formula": "TiRuZn4", "space_group": "F-43m", "property": "Bader charges", "method": {"name": "r²SCAN, with Bader's analysis of the density", "program": "our DFT code", "known_error": "In our tests on over 100 crystals, our DFT code's and VASP's mean charges of an element differed by 0.01 e in the median, and by about 0.3 e at most, in perchlorates, where our DFT code's match a calculation with all the electrons."}, "notes": ["A Bader charge is not an oxidation state: in a salt it's usually smaller, and in an alloy it also counts how the atoms share the space.", "Our own script averages the atoms' charges, and gives any maximum of the density on a bond between two like atoms of a non-metal or metalloid to those atoms.", "The remaining notes are on the crystal's structure and ground state.", "In an intermetallic compound, boride, carbide or silicide of a transition metal, the gap in r²SCAN can be too wide as well as too narrow."], "structure": {"cell": {"a": 6.878}, "sites": [["Ti", "4a", 0, 0, 0], ["Ru", "4c", 0.25, 0.25, 0.25], ["Zn", "16e", 0.6248, 0.6248, 0.6248]], "relaxed_in": "r²SCAN", "starting_structure": "a calculated one from the Alexandria database"}, "values": {"mean_charges_e": {"Ti": 1.43, "Ru": -0.81, "Zn": -0.15}, "mean_basin_volumes_Å3": {"Ti": 10.8, "Ru": 19.9, "Zn": 12.7}}, "ground_state": {"method": "r²SCAN", "program": "our DFT code", "energy_above_hull_meV_per_atom": 10, "magnetic_order": "none"}, "run_times": {"this_property": ["Our DFT code, r²SCAN single point with Bader charges (6 atoms, 10×10×10 k-mesh): 11 s on 4 vCPUs (AMD EPYC)."]}}